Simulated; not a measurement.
{"formula": "MgCrF5", "space_group": "C2/c", "property": "relaxed structure and formation energy", "method": {"name": "r²SCAN+U (U = 1 eV on Cr)", "program": "dft", "known_error": "On oxides and halides with a U in our tests, it missed measured formation enthalpies by 0.03 eV per atom and volumes by 1% on average. Its competing phases and elements may have used any of our builds. Put on one zero, their energies agreed within 0.13 meV per atom in nine of ten, but about one magnetic run in fifty ended in another state."}, "notes": ["A learned potential took the relaxation's first steps, and DFT finished it. No distortion of lower symmetry was looked for, except any that an order of spins or orbitals brings, so the crystal may be unstable against one.", "The hull is built from a list of measured and predicted phases of these elements, in the same method. Most of those were relaxed by a learned potential and then loosely by DFT, which in a few left the potential's cell as it was.", "The energies of the metals with a U, and of O₂, F₂ and Cl₂, each have a shift that is fitted to measured formation enthalpies.", "In our tests on fluorides of Cr and Co, the method favoured the metal's higher valence by about 0.2 eV per metal atom, which bears on the energy above the hull.", "A label such as F1 counts that element's sites, in the structure's order.", "The formation energy is relative to hcp Mg, Cr's fitted energy and F₂'s fitted energy.", "The relaxed crystal is itself among the listed phases, one from the Materials Project.", "In our tests on five chlorides and bromides, the gap in r²SCAN with a U was up to 1.5 eV too narrow. We have tested no fluoride, whose gap may be several eV too narrow.", "r²SCAN+U can choose the wrong magnetic order, or give one to a crystal that really has none."], "caution": "Some of these results are doubtful; see the notes after them.", "structure": {"cell": {"a": 8.374, "b": 6.105, "c": 7.251, "beta": 115.75}, "sites": [["Mg", "4e", 0, 0.4708, 0.25], ["Cr", "4a", 0, 0, 0], ["F", "4e", 0, 0.1121, 0.25], ["F", "8f", 0.0219, 0.3035, 0.9576], ["F", "8f", 0.247, 0.0404, 0.6346]], "relaxed_in": "r²SCAN+U (U = 1 eV on Cr)", "before_relaxation": {"source": "a calculated one from the Materials Project", "space_group": "C2/c", "cell": {"a": 8.524, "b": 6.251, "c": 7.396, "beta": 115.82}, "sites": [["Mg", "4e", 0, 0.4762, 0.25], ["Cr", "4a", 0, 0, 0], ["F", "4e", 0, 0.1112, 0.25], ["F", "8f", 0.0119, 0.3035, 0.9544], ["F", "8f", 0.2488, 0.0288, 0.6297]]}}, "values": {"formation_energy_eV_per_atom": -3.34, "energy_above_hull_meV_per_atom": 50, "band_gap_eV": 3.07, "gap_is_direct": true, "least_direct_gap_eV": 3.07, "density_g_per_cm3": 3.41, "volume_Å3_per_atom": 11.93, "magnetic_order": "ferromagnetic", "kind_of_order_is_decided_in_this_method": false, "net_moment_μB_per_formula_unit": 3.0, "dimensions_of_bonding": 3, "is_polar": false, "nearest_neighbours_Å": {"Cr–F": 1.88, "Mg–F": 1.91}, "neighbours": {"Mg": "7 F at 1.91 to 2.43 Å [distorted MgF₇ pentagonal bipyramid]", "Cr": "6 F (2 at 1.88, 2 at 1.90 and 2 at 1.94 Å) [CrF₆ octahedron, angles 81 to 99°]", "F1": "2 Cr at 1.94 Å (139° apart) and 1 Mg at 2.19 Å", "F2": "1 Cr at 1.90 Å and 2 Mg at 1.99 and 2.43 Å", "F3": "1 Cr at 1.88 Å and 1 Mg at 1.91 Å"}, "shortest_distances_of_other_pairs_Å": {"Mg–Cr": 3.4, "Cr–Cr": 3.63, "Mg–Mg": 3.64}, "lowest_mixture_of_other_formulas": [{"formula": "CrF3", "space_group": "R-3c", "share_of_atoms": 0.571, "formation_energy_eV_per_atom": -3.044, "structure_is_from": "the Materials Project"}, {"formula": "MgF2", "space_group": "P4_2/mnm", "share_of_atoms": 0.429, "formation_energy_eV_per_atom": -3.849, "structure_is_from": "the Materials Project"}], "energy_above_that_mixture_meV_per_atom": 50}, "notes_on_the_results": {"notes": ["In a separate calculation of its elastic constants at 0 K, a strain lowered the structure's energy, so it came out mechanically unstable. These values are for it undistorted.", "Through its 7 F, Mg shares edges with 2 Mg and 2 Cr, and corners with 4 Cr. Through its 6 F, Cr shares edges with 2 Mg, and corners with 4 Mg and 2 Cr (Cr–F–Cr 139°).", "Another structure of this formula, one built by analogy with a form of BaCrF₅, in space group P2_12_12_1, lies 7 meV per atom below the crystal. That structure has a formation energy of −3.346 eV per atom and 11.4 Å³ per atom, and is listed with 28 atoms in its primitive cell. On its own mesh of k-points, that structure's gap is 3.6 eV in r²SCAN+U (a full calculation may find another magnetic order, and a gap that differs by about 1 eV).", "The magnetic order is undecided, since the lowest states are too close to rank with confidence.", "The gap depends on the order: in r²SCAN+U and on the same k-points, another state, with opposed spins and no net moment, has a gap that is 0.17 eV wider.", "Occupations of the d shells' natural orbitals, out of 1 for each spin, with U = 1 eV on Cr: Cr, majority 0.97 × 3, 0.25, 0.22 and minority 0.20, 0.18, 0.10, 0.09, 0.07.", "The band gap is direct, at the zone-boundary point k = (1, 0, 0). Both edges of the gap belong to the majority spin. Here k is in the reciprocal axes of the conventional cell."]}, "run_times": {"relaxation_and_ground_state": ["The learned potential PET-OMat, first guess at the structure, which DFT may not use (14 atoms): 8 s on 4 vCPUs (Intel Xeon).", "r²SCAN+U single point, 13 runs: from 5 s (14 atoms, 45 k-points, light settings) to 20 s (28 atoms, 24 k-points, spin-polarised, light settings) on 4 vCPUs, summing to 2.6 min.", "r²SCAN+U single point (14 atoms, 240 k-points, spin-polarised): 10 s on 16 vCPUs (AMD EPYC).", "r²SCAN+U single point, 2 runs (28 atoms, 120 k-points, spin-polarised): 3 to 4 s each on one H100 GPU.", "r²SCAN+U relaxation (14 atoms, 63 k-points, spin-polarised, 6 steps): 18 s on 4 vCPUs (AMD EPYC 9R45).", "r²SCAN+U single point with band energies, 2 runs (14 atoms, 240 k-points, spin-polarised): 21 s (bands at 21 k-points) and 31 s (bands at 113 k-points) on 4 vCPUs (AMD EPYC).", "Together these used 18 vCPU-minutes and 7 s of an H100."]}}